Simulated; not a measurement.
{"formula": "Ti5Si2P2", "space_group": "Cmce", "property": "surface energy and work function", "of": {"face": "(1 0 0)", "termination": "P, with 2 Ti at 0.77 Å beneath it as cut"}, "method": {"name": "r²SCAN on a slab", "program": "dft", "known_error": "In our r²SCAN tests, work functions were 0.2 eV too low on average and up to 0.7 (37 faces of 16 crystals), and five elements' mean surface energies within 21% of measurement; compounds' are untested."}, "notes": ["The surface stress is rough: in our test on one face of a metal, it went from 0.8 to 1.9 N/m with the mesh and the thickness.", "The cut breaks 18.5 Ti–P (2.51 Å) and 9.3 Ti–Ti (2.98 Å) bonds per nm², for the two new faces together.", "The slab is bare and stoichiometric. A learned potential (PET-OMat) chose its cut and starting positions, from which r²SCAN relaxed it. A reconstruction may have been missed, and no other thickness was tried."], "values": {"surface_energy_J_per_m2": 1.34, "work_function_eV": 4.63, "tensile_surface_stress_averaged_over_directions_N_per_m": 2.4, "outer_atoms_move_out_from_slab_middle_A": {"P": 0.01}}, "structure": {"cell": {"a": 12.469, "b": 6.605, "c": 6.531}, "sites": [["Ti", "4a", 0, 0, 0], ["Ti", "16g", 0.1393, 0.165, 0.3359], ["Si", "8f", 0, 0.1291, 0.6277], ["P", "8d", 0.201, 0, 0]], "relaxed_in": "r²SCAN", "starting_structure": "a guess, made by putting other elements into another crystal's structure, and relaxing or resizing it with learned potentials", "slab": {"atoms": 36, "thickness_A": 12.5, "surface_cell": {"a": 6.53, "b": 6.6, "gamma": 90.0}}}, "ground_state": {"method": "r²SCAN", "program": "dft", "energy_above_hull_meV_per_atom": 0, "magnetic_order": "none"}, "run_times": {"this_property": ["The learned potential PET-OMat, first guess at the structure, which DFT may not use (18 atoms): 12 s on 4 vCPUs (AMD EPYC).", "The learned potential PET-OMat, screening and relaxations of candidate slabs, 3 runs (at most 112 atoms): from 62 s (1 face) to 8.5 min (14 faces) on 16 vCPUs (AMD EPYC), summing to 11 min.", "r²SCAN relaxation in a fixed cell, 5 runs (cell with vacuum): from 45 s (36 atoms, 36 k-points, 5 steps) to 4.5 min (72 atoms, 18 k-points, 7 steps) on 16 vCPUs (Intel Xeon), summing to 10 min.", "r²SCAN single point, 10 runs: from 35 s (18 atoms, 810 k-points) to 4.9 min (72 atoms, 40 k-points, cell with vacuum) on 16 vCPUs (Intel Xeon), summing to 15 min.", "Together these used 9.8 vCPU-hours.", "These runs were for 5 cuts of its faces together."]}}